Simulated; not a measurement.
{"formula": "KGa(PO4)F", "space_group": "Pna2_1", "property": "spin–orbit splittings at the band edges", "method": {"name": "r²SCAN with spin–orbit coupling", "program": "dft", "known_error": "In our tests on 11 semiconductors with no atom heavier than tellurium, r²SCAN's split-off energies were typically 5% under the measured ones (in Carrier and Wei, arXiv:cond-mat/0403409), while its gaps are usually too narrow, and its spin splittings have had only one test against measurement (Sakano et al., arXiv:1205.3005)."}, "notes": ["The bands, and so the gap, were made self-consistent with spin–orbit coupling, with no atom moved.", "Coordinates of k are in the reciprocal axes of the conventional cell.", "The remaining notes are on the crystal's structure and ground state.", "The gap in r²SCAN is typically 20 to 30% too narrow, by our tests."], "structure": {"cell": {"a": 12.714, "b": 6.302, "c": 10.464}, "sites": [["K", "4a", 0.1044, 0.1927, 0], ["K", "4a", 0.1209, 0.7744, 0.2562], ["Ga", "4a", 0.1121, 0.495, 0.5546], ["Ga", "4a", 0.2468, 0.7518, 0.8051], ["P", "4a", -0.0002, 0.328, 0.3043], ["P", "4a", 0.1841, 0.0003, 0.5529], ["O", "4a", 0.0112, 0.5312, 0.6845], ["O", "4a", 0.0134, 0.4826, 0.4173], ["O", "4a", 0.0968, 0.8141, 0.8236], ["O", "4a", 0.0987, 0.1904, 0.2874], ["O", "4a", 0.1139, 0.8071, 0.5241], ["O", "4a", 0.1144, 0.1927, 0.5813], ["O", "4a", 0.2417, 0.4514, 0.1662], ["O", "4a", 0.2428, 0.5406, 0.9369], ["F", "4a", 0.2263, 0.48, 0.4258], ["F", "4a", 0.229, 0.5277, 0.6756]], "relaxed_in": "r²SCAN", "starting_structure": "a calculated one from the Materials Project"}, "values": {"r²SCAN_gap_without_the_coupling_eV": 5.26, "r²SCAN_gap_with_the_coupling_eV": 5.26, "valence_top_at": "near k = (0, 0.17, 0)", "conduction_bottom_at": "Γ", "valence_spin_splitting_meV": 0, "conduction_spin_splitting_meV": 0, "conduction_spin_splitting_coefficient_α_eV_Å": "under 0.05"}, "ground_state": {"method": "r²SCAN", "program": "dft", "energy_above_hull_meV_per_atom": 0, "magnetic_order": "none"}, "notes_on_the_results": {"notes": ["Without the coupling, neither edge is a threefold level that lies clear of the other bands, so no split-off energy is given.", "Spins at the valence edge: the band's two branches lie within 1 meV of each other. The edge lies 0.166 Å⁻¹ from Γ, where time reversal makes them meet, and 1.7 meV higher than the band there. That is more than the splitting, so the edge has been moved by something else, and no linear coefficient describes it.", "Spins at the conduction edge: the band's two branches lie within 1 meV of each other. Near Γ they have no splitting that is linear in k, or one with a coefficient under 0.05 eV Å."]}, "run_times": {"this_property": ["r²SCAN+SOC single point with band energies (64 atoms, 12 k-points, with a search for the band edges over many further k-points): 7.7 min on 16 vCPUs (AMD EPYC)."]}}